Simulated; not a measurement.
{"formula": "Ba2PdZn6", "space_group": "P-3m1", "property": "electric field gradients and quadrupole couplings", "method": {"name": "r²SCAN", "program": "our DFT code", "known_error": "In our tests on 74 crystals, 83 quadrupole couplings of various elements lay typically 10% from the measured ones, and within 25% four times in five, though small ones can be far off."}, "notes": ["The gradients are for atoms at rest. Vzz is the tensor's principal value of largest size. A coupling is the size of eQVzz/h, for the isotope's tabulated quadrupole moment Q (Stone, IAEA, INDC(NDS)-0833, 2021).", "The gradient at Pd is what is left of large parts that cancel. In our repeats of gradients over 0.3 × 10²¹ V/m² that passed our other checks, our DFT code's and VASP's sizes differed by over a quarter at 3 of 36 sites of Pd and 12 of 55 of Pt."], "caution": "Some of these results are doubtful; see the notes after them.", "structure": {"cell": {"a": 6.405, "c": 5.871}, "sites": [["Ba", "2d", "1/3", "2/3", 0.1716], ["Pd", "1a", 0, 0, 0], ["Zn", "6i", 0.1529, 0.8471, 0.6682]], "relaxed_in": "r²SCAN", "starting_structure": "a calculated one from the Alexandria database"}, "values": {"sites": {"Ba": {"Vzz_1e21_V_per_m2": 0.37, "asymmetry": 0.0, "isotope": "137Ba", "quadrupole_coupling_size_MHz": 2.11, "highest_NQR_line_MHz": 1.05}, "Pd": {"Vzz_1e21_V_per_m2": 0.88, "asymmetry": 0.0, "isotope": "105Pd", "quadrupole_coupling_size_MHz": 14.1, "highest_NQR_line_MHz": 4.22}, "Zn": {"Vzz_1e21_V_per_m2": -4.27, "asymmetry": 0.11, "Vzz_axis": "at 13° to its shortest bond (to Pd)", "isotope": "67Zn", "quadrupole_coupling_size_MHz": 12.6, "highest_NQR_line_MHz": 3.77}}}, "ground_state": {"method": "r²SCAN", "program": "our DFT code", "energy_above_hull_meV_per_atom": 133, "magnetic_order": "none"}, "notes_on_the_results": {"notes": ["Among the atoms of Zn, Vzz lies along 3 different directions.", "At Ba and Pd, a coarser mesh of k-points may change the gradient by up to a quarter, or by 0.04 × 10²¹ V/m² where it is small."]}, "run_times": {"this_property": ["Our DFT code, r²SCAN single point with electric field gradients, 2 runs (9 atoms): 9 s (1,125 k-points) and 19 s (2,250 k-points) on 16 vCPUs (AMD EPYC)."]}}